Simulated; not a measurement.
{"formula": "SrAg(SO4)2", "space_group": "P-1", "property": "lattice thermal conductivity", "of": {"temperature_K": 600}, "method": {"name": "the phonons' Boltzmann equation with three-phonon, four-phonon and isotope scattering but none by spins, and wave-like tunnelling between branches, on forces from r²SCAN", "program": "The DFT code, phono3py 4.13 and FourPhonon 1.3, with our own scripts for the force constants", "known_error": "In our tests near 300 K, some in PBEsol, crystals that were too anharmonic for this method or had imaginary modes came out at 0.3 to 4 times the measured value."}, "notes": ["The crystal is taken as perfectly ordered, and any mixing of its elements on one kind of site, as in a solid solution, would usually lower the conductivity, and greatly if their masses differ widely.", "The forces are those of the antiferromagnetic state that was calculated, at 0 K. Heat that the spins carry is left out, and so is their scattering of phonons. That scattering would lower the lattice's part, above all where the spins are disordered. In our test at 300 K, MnF₂, MnO and MnTe, and NiO and Fe₂O₃ with a U, came out at 0.7 to 1.4 times their measured conductivities, but Cr₂O₃ at 3.4 times.", "An element's sites are numbered in the order in which the structure lists them.", "Wavevectors q are in the reciprocal axes of the conventional cell.", "The remaining notes are on the crystal's structure and ground state.", "r²SCAN can choose the wrong magnetic order, or give one to a crystal that really has none."], "caution": "Some of these results are doubtful; see the notes after them.", "values": {"conductivity_W_per_m_K": null}, "structure": {"cell": {"a": 4.86, "b": 4.902, "c": 7.67, "alpha": 86.89, "beta": 72.55, "gamma": 61.07}, "sites": [["Ag", "1a", 0, 0, 0], ["Sr", "1g", 0, 0.5, 0.5], ["S", "2i", 0.4685, 0.7745, 0.2574], ["O", "2i", 0.1925, 0.262, 0.8062], ["O", "2i", 0.2379, 0.0548, 0.1863], ["O", "2i", 0.3502, 0.833, 0.4609], ["O", "2i", 0.4726, 0.4914, 0.2024]], "relaxed_in": "r²SCAN", "starting_structure": "a calculated one from the Alexandria database"}, "ground_state": {"method": "r²SCAN", "program": "dft", "energy_above_hull_meV_per_atom": 36, "magnetic_order": "antiferromagnetic"}, "notes_on_the_results": {"notes": ["Those differ slightly, which adds to the error of any difference between the runs, and can by itself fail a check.", "The conductivity isn't settled, since at 600 K the calculated widths of its phonons are on average 13.1% of their frequencies, and we trust this perturbation theory only up to 8%. Without four-phonon scattering, whose calculated rates are unsure once they are so high, the mean width would be 6.8%. The fitted force constants give no imaginary phonon.", "The solution itself came to 0.94 W/(m K), as a mean over directions. That and the figures below may be far off, and count as no values. In our tests, crystals that were too anharmonic mostly came out at 0.4 to 0.9 times their measured conductivities, but CuI at 4 times. The force constants were fitted to the forces in 70 randomly displaced supercells, with Born charges found by perturbation theory with PBEsol+U, on the crystal as relaxed in that, with a U of 5 eV on Ag.", "By direction, the solution came to 1.18 W/(m K) along a, 0.89 along b and 0.94 along c, and its principal values are 0.63, 1.00 and 1.19. The lowest lies 26° from the normal to a and c.", "The heat capacity is 2.85 MJ/(m³ K). In displacements as large as classical thermal motion's, the cubic forces are 20% of the harmonic ones. The strongest bonds set that figure, which says little of a loosely held atom. Over all the modes, most of which carry little heat, the phonons' widths are on average 13.1% of their frequencies, and would be 6.8% without four-phonon scattering. Four-phonon collisions make 34% of the scattering of those that carry the heat.", "Half of the heat is carried by phonons below 53 cm⁻¹, and nine tenths below 248, in a spectrum that reaches 1198 and whose widest gap runs from 632 to 960. Half is carried by free paths of over 2.1 nm, in modes that hold 1.2% of the heat capacity. Half is carried by phonons that are faster than 2.3 km/s, and half by those that live longer than 0.87 ps. These medians follow whichever modes still carry the heat, so more scattering can raise them.", "By frequency, in steps of 100 cm⁻¹ from zero, the shares of the heat are 73, 15, 4, 0, 1, 0 and 2%, with 4% above 700. By branch, counted from the lowest at each wavevector, the first 6 carry 23, 23, 20, 3, 3 and 2%, and the other 30 together 25%.", "These are the 8 modes with the largest shares of the heat on this mesh of 693 wavevectors, each with its number of equivalent wavevectors, its frequency, speed and lifetime, and their joint share: branch 3 at q = (0, 0, 1/7), ×2, 27 cm⁻¹, 4.3 km/s, 5.7 ps, 2.9%; branch 3 at q = (1/11, 1/9, 0), ×2, 44 cm⁻¹, 5.3 km/s, 2.0 ps, 1.9%; branch 3 at q = (1/11, 0, 0), ×2, 35 cm⁻¹, 4.7 km/s, 2.6 ps, 1.8%; branch 2 at q = (1/11, 1/9, 0), ×2, 22 cm⁻¹, 2.9 km/s, 6.0 ps, 1.7%; branch 3 at q = (1/11, 1/9, 1/7), ×2, 44 cm⁻¹, 4.7 km/s, 2.3 ps, 1.5%; branch 2 at q = (1/11, 0, 1/7), ×2, 21 cm⁻¹, 2.6 km/s, 7.0 ps, 1.5%; branch 1 at q = (0, 1/9, 0), ×2, 20 cm⁻¹, 2.7 km/s, 5.6 ps, 1.4%; branch 2 at q = (1/11, 0, 0), ×2, 22 cm⁻¹, 3.3 km/s, 4.2 ps, 1.4%. The modes nearest Γ also stand for the longer waves that the mesh misses, so their shares, and those of the lowest frequencies, depend on the mesh. The four-phonon rates are sampled at random, so the lifetime and share of a mode that is scattered mostly that way can be far off.", "It would be 31% higher without four-phonon scattering, the same with one isotope of each element, and the same by relaxation times. Tunnelling between modes gives 52% of it, or 0.49 W/(m K), which is left out of the shares of the heat above. Our own correction for the longest sound waves, which phono3py's mesh samples poorly, gives 6% of the conductivity. In grains of 100 nm, whose walls scatter every phonon, it is 0.91 W/(m K), or 97% as much. That includes 0.49 W/(m K) of tunnelling, which was calculated again with the walls' scattering added to the modes' widths. Of the heat in those grains, tunnelling aside, half is carried below 57 cm⁻¹ and nine tenths below 255, and the lowest three branches carry 64%. With tunnelling, the conductivity within such a grain is 1.15 W/(m K) along a, 0.86 along b and 0.92 along c. Tunnelling isn't calculated again for the mean values without four-phonon scattering and with one isotope of each element, but is held at 0.49 W/(m K).", "By the fitted force constants, the lowest optical mode at Γ is 75 cm⁻¹, with 38% of its kinetic energy on Sr, 31% on O (12% on O3 and 11% on O2) and 30% on Ag; and the lowest mode of the waves that double the cell, at q = (0, 0, 1/2), is 41 cm⁻¹, moving the atoms mostly along b, with 44% of its kinetic energy on Sr, 39% on O (14% on O3) and 18% on S. A mode can be low because its atoms are heavy, so these shares needn't show which atom is held most loosely.", "At 600 K its phonons are strongly damped. Heat then also shifts their frequencies, which is left out, and can change the value by a third or more.", "A separate calculation of its harmonic spectrum, by frozen waves, found no imaginary mode at its own wavevectors.", "The remaining notes are on the crystal's structure and ground state.", "The crystal's relaxation began in space group R-3 with 12 atoms in the primitive cell, and didn't keep that symmetry.", "Without a U, the gap in r²SCAN of a compound with moments on an open d shell can be several times too narrow."]}, "run_times": {"this_property": ["Drawing of randomly displaced supercells: 3 s on 4 vCPUs (AMD EPYC).", "r²SCAN single point, 73 runs (spin-polarised): from 11 s (72 atoms, 2×2×2 k-mesh) to 3.6 min (120 atoms, 9 k-points) on 16 vCPUs, summing to 45 min.", "r²SCAN single point (96 atoms, 8 k-points, spin-polarised): 5.0 min on 16 vCPUs (Intel Xeon).", "PBEsol+U single point, 4 runs (24 atoms, spin-polarised): from 5 s (36 k-points) to 17 s (160 k-points) on 16 vCPUs, summing to 51 s.", "PBEsol+U single point, 2 runs (24 atoms, 20 k-points, spin-polarised, light settings): 7 to 8 s each on 4 vCPUs (AMD EPYC).", "PBEsol+U search for the lowest filling of the orbitals, 2 runs (24 atoms, 12 k-points, spin-polarised, light settings): 6 to 8 s each on 4 vCPUs (AMD EPYC).", "PBEsol+U relaxation (24 atoms, 72 k-points, spin-polarised, 7 steps): 55 s on 16 vCPUs (Intel Xeon).", "PBEsol+U single point with band energies, 2 runs (24 atoms, 144 k-points, spin-polarised): 22 s (bands at 59 k-points) and 25 s (bands at 249 k-points) on 16 vCPUs (AMD EPYC).", "PBEsol+U DFPT permittivity and Born charges with their ground state (24 atoms, 144 k-points, further k-points of its own for the field's response, spin-polarised): 99 s on 16 vCPUs (AMD EPYC).", "phono3py and FourPhonon, phonon Boltzmann transport with three-phonon scattering and randomly sampled four-phonon processes, after a fit of force constants to given forces (12 atoms, 693 three-phonon q-points): 10 min on 16 vCPUs (AMD EPYC).", "Together these used 17 vCPU-hours."]}}